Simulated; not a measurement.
{"formula": "LaNiC2", "space_group": "Amm2", "property": "relaxed structure and ground state", "method": {"name": "RPBE", "program": "dft", "in_general": "The crystal is relaxed with density functional theory in a plane-wave PAW code, using RPBE, a GGA functional, with spin. DFT starts from a learned potential's guess (PET-MAD or PET-OMat) where that lies near the starting structure, and from the starting structure too where the guess goes far. A few collinear magnetic orders are tried wherever a moment survives, and the relaxation keeps the starting symmetry unless such an order lowers it. All this is at 0 K, for perfectly ordered crystals, without zero-point energy, spin–orbit coupling, a Hubbard U or long-range dispersion forces."}, "structure": {"cell": {"a": 4.031, "b": 4.598, "c": 6.19}, "sites": [["La", "2a", 0, 0, 0], ["Ni", "2b", 0.5, 0, 0.387], ["C", "4e", 0.5, 0.1485, 0.6987]], "relaxed_in": "RPBE", "starting_structure": "a calculated one from the Materials Project", "before_relaxation": {"space_group": "Amm2", "cell": {"a": 3.997, "b": 4.539, "c": 6.119}, "sites": [["La", "2a", 0, 0, 0], ["Ni", "2b", 0.5, 0, 0.389], ["C", "4e", 0.5, 0.1496, 0.6991]]}}, "values": {"volume_Å3_per_atom": 14.34, "density_g_per_cm3": 6.42, "formation_energy_eV_per_atom": -0.226, "band_gap_eV": 0.0, "magnetic_order": "none"}, "notes_on_the_results": {"notes": ["Relaxed LaNiC₂: space group Amm2, 4 atoms in the primitive cell, 14.34 Å³ per atom, 6.42 g/cm³", "Neighbours: La has 8 C (4 at 2.83 and 4 at 2.86 Å), 6 Ni (2 at 3.13 and 4 at 3.14 Å) and 4 La at 3.86 Å. Ni has 4 C (2 at 1.99 and 2 at 2.05 Å) and 6 La (2 at 3.13 and 4 at 3.14 Å). C has 1 C at 1.37 Å, 2 Ni at 1.99 and 2.05 Å and 4 La (2 at 2.83 and 2 at 2.86 Å). The shortest Ni–Ni distance is 3.86 Å.", "Formation energy: −0.226 eV per atom, from double hcp La (space group P6_3/mmc), ferromagnetic fcc Ni (space group Fm-3m) and graphite (space group P6_3/mmc).", "Magnetism: no moments. No lower state came from starting with parallel or opposed spins.", "Band gap (RPBE): none, so it is a metal. The density of states at the Fermi level, averaged over about 0.1 eV, is 0.56 per eV per atom."]}, "run_times": {"this_calculation": ["RPBE single point, 10 runs: from 4 s (4 atoms, 576 k-points, light settings) to 11 s (8 atoms, 288 k-points, spin-polarised, light settings) on 4 vCPUs (AMD EPYC), summing to 72 s.", "RPBE relaxation (4 atoms, 640 k-points, 6 steps): 17 s on 4 vCPUs (AMD EPYC).", "RPBE relaxation (4 atoms, 4,032 k-points, 5 steps): 15 s on 16 vCPUs (AMD EPYC).", "RPBE single point with band energies (4 atoms, 800 k-points, bands at 581 k-points): 10 s on 4 vCPUs (AMD EPYC).", "Together these used 11 vCPU-minutes."]}}